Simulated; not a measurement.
{"formula": "SrMg3Ge2", "space_group": "C2/m", "property": "plasma frequency and Fermi velocity", "method": {"name": "r²SCAN", "program": "The DFT code and BoltzTraP2 26.3.1", "known_error": "In our tests on 28 metals, its plasma frequencies missed the measured ones by 13% in the median and were mostly too high, most of all in the magnets Fe and FeSn, at 1.7 and 2.6 times the measured."}, "notes": ["BoltzTraP2 interpolated the bands from 1130 irreducible k-points. The sums over the Fermi surface are at 300 K, without spin–orbit coupling. The plasma frequency is Drude's, unscreened. All electrons are taken to have one mean free path λ, which isn't calculated. Correlations that make electrons heavier are left out."], "values": {"plasma_frequency_eV": 2.56, "rms_fermi_velocity_1e5_m_per_s": 4.56, "resistivity_times_mean_free_path_1e-16_ohm_m2": 37.1, "lowest_plasma_frequency_eV": 1.22, "highest_plasma_frequency_eV": 3.12, "resistivity_times_mean_free_path_along_best_axis_1e-16_ohm_m2": 26.5, "resistivity_times_mean_free_path_along_worst_axis_1e-16_ohm_m2": 126}, "structure": {"cell": {"a": 17.956, "b": 4.374, "c": 10.989, "beta": 104.04}, "sites": [["Sr", "2a", 0, 0, 0], ["Sr", "4i", 0.1543, 0, 0.7042], ["Mg", "2d", 0, 0.5, 0.5], ["Mg", "4i", 0.0426, 0, 0.3422], ["Mg", "4i", 0.214, 0, 0.3931], ["Mg", "4i", 0.3229, 0, 0.0264], ["Mg", "4i", 0.3762, 0, 0.7872], ["Ge", "4i", 0.1971, 0, 0.1359], ["Ge", "4i", 0.3567, 0, 0.5329], ["Ge", "4i", 0.4667, 0, 0.2101]], "relaxed_in": "r²SCAN", "starting_structure": "a calculated one from the Alexandria database"}, "ground_state": {"method": "r²SCAN", "program": "dft", "energy_above_hull_meV_per_atom": 51, "magnetic_order": "none"}, "notes_on_the_results": {"notes": ["The plasma frequency is 3.12 eV along b, 2.89 at 17° from [101] and 1.22 at 11° from [10−1], with a root mean square of 2.56. On their own k-mesh, these sums have 0.28 states per eV and atom at the Fermi level.", "The resistivity times λ is 26.5 × 10⁻¹⁶ Ω m² along b, 28.4 at 18° from [101] and 126 at 10° from [10−1], with a harmonic mean of 37.1."]}, "run_times": {"this_property": ["r²SCAN single point with band energies, 7 runs (18 atoms, 120 k-points): from 21 s (bands at 60 k-points) to 1.7 min (bands at 1,130 k-points) on 16 vCPUs, summing to 5.5 min.", "BoltzTraP2, band interpolation and Boltzmann transport, 4 runs (18 atoms, 7 bands): from 3 s (60 irreducible k-points) to 8 s (1,130 irreducible k-points) on 4 vCPUs (AMD EPYC), summing to 19 s.", "Together these used 88 vCPU-minutes."]}}